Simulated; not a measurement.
{"fragment": "Hacac", "formula": "C5H8O2", "abbreviations": {"Hacac": "acetylacetone (enol), C5H8O2"}, "face": "Al₃Sc(111)", "about": "Part of a network of reactions for the thermal atomic layer deposition of Al3Sc on itself. The slab was cut from the crystal at rev-vdW-DF2's lattice (a = 4.094 Å), and is 7.3 Å thick, with its lowest 50% of atoms held and Al and Sc outermost. In rev-vdW-DF2 it had the lowest surface energy of 9 endings of 5 low-index faces that aren't polar, each in its smallest cell, at chemical potentials midway between those of the film's equilibria with its two neighbouring solids. In rev-vdW-DF2's tests of this slab with Cl, CO and an adatom, a finer k-mesh than the energies' moved an energy of adsorption by up to 0.03 eV (2.3%), a wider cell (where the site was the same) by 0.04 eV (2.8%), and more held layers by 0.11 eV (7.6%), where the percentages are of those energies' mean size.", "method": "Plane-wave PAW DFT. rev-vdW-DF2 made the structures and vibrations, from starts that learned potentials proposed, and r²SCAN+rVV10, optB88-vdW and RPBE are single points on those structures. optB88-vdW is close kin to rev-vdW-DF2, so their agreement shows little, and RPBE has no dispersion, so it binds large fragments too weakly. A star marks what is adsorbed. Each fragment is alone in its cell on a clean face, where a film that grows is crowded and rough. Energies are electronic, with no zero-point energy unless they say so. The slab is Al48Sc16, with its lowest 32 atoms held, in a cell of 1.16 nm² by 25 Å, with a dipole correction. Its k-mesh is 2×2 shifted for structures and 3×3 shifted for energies, which are extrapolated from a Gaussian smearing of 0.2 eV. Each energy had a search for lower electronic states. rev-vdW-DF2's also tested for a magnet, and the other methods have spin only where it found one. Free molecules and solids were relaxed in rev-vdW-DF2 too, in cells and meshes of their own, and each method has one cutoff for them and the slab. Atoms count as bonded within 1.22 times the sum of their covalent radii plus 0.1 Å, and hollows of different stacking aren't told apart. Wavenumbers are with the slab held still, so by the reduced mass the stretch of a bond to one of its atoms is too low, by up to about half where that atom is much the lighter.", "search": "The learned potential PET-MAD relaxed 112 starts, which were made by docking it at random sites. It then tried 96 changes to the lowest. Another learned potential relaxed 144 more starts. DFT relaxed 5 of the proposed structures.", "known_errors": ["Against 9 binding energies of H, O and small molecules on Ru, Rh and Ir, derived from measurements, the mean absolute error was 0.33 eV (29% of the mean size) in rev-vdW-DF2, 0.49 (43%) in r²SCAN+rVV10, 0.33 (29%) in optB88-vdW and 0.29 (25%) in RPBE. In rev-vdW-DF2, all of them were too strong. RPBE's error is mostly that of NH₃ and two alkanes, which it binds too weakly or not at all. In rev-vdW-DF2, 7 differences between them of over 0.2 eV (0.61 on average) were 25% off, and 100% had the right sign. So rev-vdW-DF2 missed our pass mark (0.2 eV and 25%, with differences under 50% off and 85% right in sign). Trends between faces are barely tested. No measured case had a halogen, a precursor or a large ligand, or was on Mo or a compound.", "A random 75 early fragments were searched again, about three times as hard and from another seed. In rev-vdW-DF2 that found a state over 0.1 eV lower (3% of a mean formation energy) in 6 of them, by at most 0.8 eV. The larger ones among them had had about 50 to 65 starts on PET-MAD, where later ones have 112."], "first_starts_that_became_something_else_on_PET-MAD": {"CH3CCHCCH3* + OH* + O*": 1}, "adsorption_energy_eV": {"reaction": "Hacac(g) → Hacac*", "rev-vdW-DF2": -1.65, "r²SCAN+rVV10": -1.78, "optB88-vdW": -1.81, "RPBE": -0.17, "range": "1.64 eV, 121% of their mean size (0.16 eV without RPBE)", "signs": "agree"}, "formation_energy_eV": {"reaction": "5 CH4(g) + 2 H2O(g) → Hacac* + 8 H2(g)", "rev-vdW-DF2": 3.65, "r²SCAN+rVV10": 4.24, "optB88-vdW": 3.41, "RPBE": 5.94, "range": "2.53 eV, 59% of their mean size (0.83 eV without RPBE)", "signs": "agree"}, "desorption": {"about": "Whole, by detailed balance with an ideal gas, assuming that every collision sticks with no barrier, on 15 sites a nm². It may react sooner. The adsorbate's atoms vibrate harmonically on a rigid slab, with imaginary modes and those under 50 cm⁻¹ raised to that, which understates the entropy of what is loosely bound.", "°C": [200, 300, 400], "rev-vdW-DF2_zero_point_change_on_adsorbing_eV": -0.02, "free_energy_of_adsorption_at_10_Pa_eV": {"rev-vdW-DF2": [-0.23, 0.06, 0.34], "r²SCAN+rVV10": [-0.36, -0.08, 0.21], "optB88-vdW": [-0.4, -0.11, 0.18]}, "log10_rate_constant_per_s": {"rev-vdW-DF2": [1.4, 4.4, 6.4], "r²SCAN+rVV10": [0.0, 3.2, 5.4], "optB88-vdW": [-0.3, 2.9, 5.2], "range": [1.7, 1.5, 1.2]}, "unbound_at_this_structure_or_too_weakly_bound_for_a_rate_in": ["RPBE"]}, "in_rev-vdW-DF2": {"bonded": "O to 1 Al and 1 Sc; C to 1 Al; O to 1 Sc", "bonds_to_the_slab_Å": {"O6–Al(s)": [1.88], "O6–Sc(s)": [2.22], "C9–Al(s)": [2.14], "O14–Sc(s)": [2.17]}, "own_bonds_Å": {"C1–C5": 1.5, "C5–O6": 1.36, "C5–C7": 1.36, "C7–C9": 1.49, "C9–C10": 1.52, "C9–O14": 1.51}, "bader_charge_e": -1.61, "bader_charges_e": {"C1": 0.02, "C5": 0.49, "O6": -1.4, "C7": -0.06, "C9": -0.16, "C10": 0.02, "O14": -1.12}, "work_function_eV": {"clean": 4.43, "with_it": 3.68}, "d_band_centre_of_the_bonded_atoms_when_clean_eV": 1.95, "largest_move_of_a_slab_atom_Å": 0.27, "wavenumbers_cm-1": "63 85 99 137 146 204 209 212 226 255 261 311 343 411 470 507 571 630 681 778 876 938 984 1016 1021 1045 1120 1163 1186 1320 1349 1358 1417 1418 1424 1425 1598 2879 2892 2961 2972 3002 3036 3045 3563", "poses_and_their_eV_above_it_on_the_structures_mesh": [["O to 1 Al and 1 Sc; C to 1 Al; O to 1 Sc", 0.0], ["O to 2 Al and 1 Sc; C to 1 Al; O to 1 Sc", 0.04], ["C to 1 Al and 1 Sc; O to 1 Al and 1 Sc; C to 1 Sc", 0.08], ["O to 2 Al and 1 Sc; C to 1 Al; O to 1 Sc", 0.08], ["O to 1 Al and 1 Sc; C to 1 Al and 1 Sc; O to 1 Sc", 0.16]], "structure_Å": "C1 0.00 0.00 3.30; H2 0.25 -1.04 3.57; H3 0.86 0.41 2.74; H4 -0.12 0.59 4.22; C5 -1.23 0.04 2.45; O6 -1.08 -0.67 1.29; C7 -2.35 0.72 2.80; H8 -2.26 1.26 3.74; C9 -3.68 0.86 2.13; C10 -4.61 1.68 3.01; H11 -4.68 1.23 4.02; H12 -5.62 1.75 2.58; H13 -4.22 2.71 3.12; O14 -4.33 -0.49 1.98; H15 -4.09 -1.07 2.73; Sc(s) 0.67 -0.86 -0.06; Al(s) -2.19 -1.02 -0.18; Al(s) -3.52 1.70 0.17; Sc(s) -5.04 -0.86 -0.04"}, "run_times": ["a search for a fragment's poses with the learned potential PET-MAD (79 atoms): 1,535 s on 16 vCPUs (Intel Xeon).", "relaxations with a learned potential, and not DFT (79 atoms): 17 s on one shared H100.", "rev-vdW-DF2 relaxation of a slab, 6 runs (64 to 79 atoms): 17 to 281 s each on 16 vCPUs (AMD EPYC, Intel Xeon).", "rev-vdW-DF2 single point on a slab, with a search for lower electronic states, 4 runs (64 to 79 atoms): 14 to 386 s each on 16 vCPUs (AMD EPYC, Intel Xeon).", "r²SCAN+rVV10 single point on a slab, with a search for lower electronic states, 2 runs (64 to 79 atoms): 59 to 68 s each on 16 vCPUs (AMD EPYC).", "optB88-vdW single point on a slab, with a search for lower electronic states, 2 runs (64 to 79 atoms): 23 to 26 s each on 16 vCPUs (AMD EPYC).", "RPBE single point on a slab, with a search for lower electronic states, 2 runs (64 to 79 atoms): 12 to 39 s each on 16 vCPUs (AMD EPYC, Intel Xeon).", "rev-vdW-DF2 force constants of an adsorbate by finite differences in the DFT code, 3 runs (79 atoms): 257 to 547 s each on 16 vCPUs (AMD EPYC, Intel Xeon)."]}